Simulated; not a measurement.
{"material": "amorphous SiO₂/largely crystalline HfO₂ with an oxide layer of 75% W and 25% Y", "family": "dipole layers between amorphous silica and largely crystalline hafnia", "design": {"dopant": "Y", "codopant": "W", "share": 75}, "added_cations_1e14_per_cm2": {"W": 5.44, "Y": 1.81}, "method": "Learned potentials made this structure. NEP89 quenched the two films, and PET-MAD relaxed them, and then, with every mass set to 25 u, melted the middle of the stack at 5000 K, held it at 3200 K for 4.5 ps, cooled it to 1400 K in 9 ps and then to 100 K, and relaxed it. r²SCAN at 500 eV (PAW, Γ point, dipole correction) then relaxed it for up to 12 steps, towards 0.12 eV/Å. Atoms tagged 0 stayed where the potentials put them, and those tagged 2 moved as one body. The undoped stacks' and crystalline oxides' values were calculated beforehand in the DFT code, with the same PAW files. A threshold shift is the vacuum step of a blank, which is the same stack with a layer of HfO₂, less this stack's.", "check_against_measurements": "This method missed its check: for six elements, differences between mean shifts were 0.32 V off, where 0.25 was allowed and predicting no change gives 0.44. That supports a large change's direction, and not its size. The other quantities are unchecked. No measured shift was compared for W. Measured with Y alone, in other stacks: −0.14 V for 0.1 nm of its oxide, and −0.22 V for 0.7 nm (Zheng et al., IEEE Transactions on Electron Devices, 2022).", "limits": "There is no silicon channel, gate metal or fixed charge, and the layer was put at the interface by hand. The potentials have no explicit long-range electrostatics. PET-MAD's energies favour large dipoles more than r²SCAN's do, so it probably exaggerates differences between layers. The slab's free faces can set its gap. The melt's height is fixed by an assumed volume for each oxide, which the added thickness mostly repeats.", "note": "This is one small glass. Its step scatters from glass to glass by 0.6 to 1.2 V, depending on the layer, so only the mean of many is a prediction. A state's shares are as the DFT code divides it among the atoms, and another division would give other shares.", "zero_of_the_shifts": "The blank only adds HfO₂ to HfO₂, which should shift nothing, yet its vacuum step lies 0.26 ± 0.05 V from that of the stack with no layer, for an unknown cause. So the zero of these shifts is unsure by about that much, and those from the blank were mostly more negative than the measured ones. This layer's mean shift is negative from the blank and positive from the stack with no layer, so the calculation doesn't show which way it moves a threshold.", "threshold_shift_of_all_cells_V": {"mean": -0.235, "standard_error": 0.076, "cells": 127, "mean_from_the_stack_with_no_layer": 0.027}, "r2SCAN": {"vacuum_step_hafnia_less_silica_eV": -0.234, "slab_gap_eV": 2.929, "highest_filled_state_shares": {"O": 0.96, "Si": 0.0, "Hf": 0.04, "Y": 0.0, "W": 0.0}, "lowest_empty_state_shares": {"O": 0.39, "Si": 0.01, "Hf": 0.04, "Y": 0.01, "W": 0.56}, "threshold_shift_V": -1.135, "largest_force_left_eV_per_angstrom": 0.068, "dopants": {"W": {"effective_coordination_number": 4.48, "oxygen_bond_angstrom": 1.827, "share_of_its_oxygens_on_Si": 0.14, "share_of_its_oxygens_on_Hf": 0.61}, "Y": {"effective_coordination_number": 5.8, "oxygen_bond_angstrom": 2.28, "share_of_its_oxygens_on_Si": 0.08, "share_of_its_oxygens_on_Hf": 0.38}}, "Si_O_Si_bridges": 46, "oxygens_on_one_Si": 4, "O_O_bonds": 0}, "structure_from_the_learned_potentials": {"cell_angstrom": [10.5, 10.5, 30.0], "elements": "O O Si O O O O Si Si O O Si O O O Si O O Si Si Si O O Si O O O Si O O Si Si O O O O O Si Si O O O Si Si O O Si O O Si O O O O O O O O O Si O Si Si O O O O Si Si O O Si Hf O O O Hf Hf O O O Hf O Hf O Hf Hf O O Hf Hf O O O O Hf O O O O Hf Hf O Hf Hf O O O O O O O O O Hf Hf Hf Hf O O O O O Hf O O Hf O O O O Hf O O O Hf Hf O O O Hf O O O Y W O O O O O O O W O O Y O O W W O O O O O W O O O O O W", "tags": "10001011101011000110110111110011001110110101000100010101111001010000100011221212111121222222212221121212211211221112122212211111111212221122122111111111111111111111111111111", "positions_angstrom": [[0.992, 2.322, 12.414], [0.514, 7.755, 7.901], [7.578, 5.099, 5.939], [5.448, 2.96, 7.294], [1.558, 10.099, 12.9], [6.96, 9.418, 5.722], [0.673, 7.857, 11.746], [0.615, 3.584, 11.388], [3.1, 0.255, 9.477], [1.35, 4.02, 5.355], [1.87, 7.744, 14.175], [0.034, 3.964, 6.339], [1.933, 0.7, 10.542], [3.084, 1.667, 14.549], [3.249, 5.728, 5.585], [6.077, 6.374, 8.193], [7.47, 6.648, 5.366], [10.016, 6.318, 9.836], [1.01, 0.726, 11.872], [3.808, 7.034, 6.349], [7.928, 3.104, 11.036], [9.518, 3.612, 11.072], [5.039, 7.69, 5.521], [7.457, 8.289, 12.501], [1.716, 3.557, 10.139], [9.965, 0.398, 11.602], [7.684, 2.444, 9.558], [5.379, 4.809, 10.526], [6.71, 7.757, 7.626], [0.316, 5.029, 7.531], [7.864, 0.885, 9.075], [4.591, 9.291, 11.764], [4.504, 6.445, 7.723], [2.979, 3.756, 7.426], [7.862, 1.914, 12.148], [4.284, 10.008, 10.333], [8.5, 7.913, 11.293], [4.164, 3.02, 8.25], [9.83, 6.979, 11.336], [0.258, 0.346, 17.752], [4.05, 3.232, 5.102], [2.001, 6.035, 9.379], [5.555, 2.891, 5.687], [1.81, 8.485, 12.718], [9.461, 0.794, 8.533], [3.743, 1.508, 8.659], [9.966, 0.881, 7.004], [7.717, 10.479, 10.397], [0.534, 10.145, 6.691], [2.902, 4.169, 5.835], [2.411, 9.718, 8.431], [6.021, 6.099, 9.776], [6.595, 4.036, 5.175], [6.684, 4.157, 11.295], [0.008, 2.388, 6.727], [7.862, 9.835, 12.934], [8.348, 1.81, 15.417], [3.92, 5.243, 11.206], [1.353, 4.974, 11.947], [0.559, 6.25, 8.542], [9.084, 4.483, 5.774], [8.364, 0.396, 11.834], [1.488, 8.949, 7.345], [4.748, 3.701, 9.559], [8.576, 0.774, 6.194], [6.12, 1.372, 5.512], [6.996, 5.216, 7.475], [7.029, 0.372, 6.448], [2.39, 5.035, 10.612], [2.605, 8.134, 6.459], [6.599, 0.377, 8.073], [6.583, 7.89, 6.002], [3.568, 3.864, 20.702], [0.071, 1.879, 19.978], [6.368, 5.629, 24.889], [1.449, 0.381, 23.083], [9.386, 0.49, 20.787], [2.56, 9.128, 23.365], [9.212, 2.431, 17.569], [9.226, 3.879, 22.885], [6.361, 1.607, 17.63], [1.536, 5.76, 18.942], [1.454, 6.002, 16.794], [6.748, 2.018, 19.563], [3.926, 2.131, 24.854], [3.827, 0.494, 20.668], [10.474, 0.378, 24.471], [3.979, 0.382, 22.889], [9.175, 2.13, 24.845], [2.563, 2.131, 23.374], [7.81, 5.628, 23.362], [9.173, 5.634, 24.841], [6.37, 9.124, 24.89], [5.073, 5.409, 20.533], [1.117, 2.129, 24.898], [5.225, 0.375, 24.474], [3.977, 3.878, 22.89], [4.906, 2.505, 20.138], [5.483, 7.963, 19.805], [6.696, 3.876, 23.083], [1.304, 9.387, 18.678], [5.223, 7.376, 24.468], [7.693, 4.377, 14.137], [5.224, 3.877, 24.475], [7.812, 2.128, 23.367], [7.908, 5.918, 21.1], [2.664, 5.694, 21.164], [1.446, 3.879, 23.084], [8.198, 0.386, 19.177], [5.72, 0.151, 20.083], [9.224, 7.378, 22.878], [6.696, 0.377, 23.08], [1.753, 3.812, 19.6], [5.574, 6.366, 17.781], [7.131, 2.944, 16.556], [10.471, 3.879, 24.473], [8.581, 7.899, 16.922], [2.56, 5.63, 23.368], [1.116, 5.631, 24.892], [9.228, 0.382, 22.883], [0.047, 7.974, 17.64], [3.974, 7.376, 22.884], [6.369, 2.125, 24.894], [6.997, 9.259, 19.414], [7.94, 1.954, 21.216], [3.491, 4.833, 18.262], [9.28, 7.382, 20.792], [8.086, 9.135, 21.202], [1.375, 2.819, 17.118], [6.792, 8.879, 17.439], [2.717, 2.074, 21.301], [10.471, 7.378, 24.465], [3.074, 9.136, 21.275], [1.443, 7.379, 23.073], [3.926, 9.126, 24.84], [7.81, 9.127, 23.36], [6.663, 5.742, 19.415], [2.99, 10.424, 18.96], [6.694, 7.378, 23.072], [1.118, 9.125, 24.89], [3.868, 7.31, 20.769], [9.175, 9.129, 24.835], [3.924, 5.631, 24.845], [2.144, 8.921, 16.695], [1.457, 3.223, 14.915], [4.264, 5.252, 16.668], [5.742, 4.346, 16.186], [7.106, 3.92, 18.696], [10.286, 4.72, 14.758], [7.615, 7.275, 13.734], [8.95, 9.745, 16.053], [8.205, 6.14, 16.098], [0.401, 1.183, 15.1], [1.23, 7.547, 15.936], [10.057, 7.575, 15.24], [3.305, 8.351, 12.102], [4.53, 8.412, 17.446], [2.723, 7.542, 19.014], [3.836, 6.912, 16.019], [4.596, 0.778, 14.57], [0.308, 3.0, 18.528], [8.189, 7.419, 18.984], [0.389, 6.534, 20.272], [4.761, 0.005, 12.88], [0.041, 9.326, 20.266], [5.826, 1.948, 14.989], [9.654, 0.861, 16.288], [5.935, 8.401, 11.88], [10.219, 4.683, 18.47], [4.556, 10.02, 15.795], [9.502, 5.952, 12.55], [3.203, 4.37, 15.493], [8.784, 5.68, 14.322]]}, "structure_after_r2SCAN": {"cell_angstrom": [10.5, 10.5, 30.0], "elements": "O O Si O O O O Si Si O O Si O O O Si O O Si Si Si O O Si O O O Si O O Si Si O O O O O Si Si O O O Si Si O O Si O O Si O O O O O O O O O Si O Si Si O O O O Si Si O O Si Hf O O O Hf Hf O O O Hf O Hf O Hf Hf O O Hf Hf O O O O Hf O O O O Hf Hf O Hf Hf O O O O O O O O O Hf Hf Hf Hf O O O O O Hf O O Hf O O O O Hf O O O Hf Hf O O O Hf O O O Y W O O O O O O O W O O Y O O W W O O O O O W O O O O O W", "tags": "10001011101011000110110111110011001110110101000100010101111001010000100011221212111121222222212221121212211211221112122212211111111212221122122111111111111111111111111111111", "positions_angstrom": [[0.895, 2.35, 12.283], [0.514, 7.755, 7.901], [7.578, 5.099, 5.939], [5.448, 2.96, 7.294], [1.5, 10.115, 12.805], [6.96, 9.418, 5.722], [0.581, 7.921, 11.536], [0.56, 3.613, 11.278], [3.078, 0.271, 9.454], [1.35, 4.02, 5.355], [1.683, 7.735, 13.942], [0.034, 3.964, 6.339], [1.902, 0.732, 10.488], [2.927, 1.88, 14.11], [3.249, 5.728, 5.585], [6.077, 6.374, 8.193], [7.47, 6.648, 5.366], [9.952, 6.298, 9.764], [0.948, 0.753, 11.798], [3.808, 7.034, 6.349], [7.896, 3.125, 10.985], [9.47, 3.66, 10.97], [5.039, 7.69, 5.521], [7.367, 8.324, 12.377], [1.685, 3.608, 10.058], [9.915, 0.385, 11.525], [7.658, 2.461, 9.506], [5.349, 4.827, 10.526], [6.71, 7.757, 7.626], [0.316, 5.029, 7.531], [7.858, 0.9, 9.057], [4.523, 9.287, 11.663], [4.504, 6.445, 7.723], [2.979, 3.756, 7.426], [7.856, 1.944, 12.098], [4.282, 10.018, 10.242], [8.405, 7.954, 11.164], [4.164, 3.02, 8.25], [9.735, 7.027, 11.222], [-0.034, 0.624, 17.47], [4.05, 3.232, 5.102], [1.991, 6.081, 9.386], [5.555, 2.891, 5.687], [1.714, 8.514, 12.531], [9.461, 0.794, 8.533], [3.743, 1.508, 8.659], [9.966, 0.881, 7.004], [7.667, 10.502, 10.367], [0.534, 10.145, 6.691], [2.902, 4.169, 5.835], [2.411, 9.718, 8.431], [6.006, 6.105, 9.772], [6.595, 4.036, 5.175], [6.65, 4.158, 11.269], [0.008, 2.388, 6.727], [7.786, 9.844, 12.859], [8.082, 1.91, 15.065], [3.886, 5.254, 11.196], [1.303, 4.972, 11.91], [0.559, 6.25, 8.542], [9.084, 4.483, 5.774], [8.323, 0.418, 11.794], [1.488, 8.949, 7.345], [4.724, 3.725, 9.549], [8.576, 0.774, 6.194], [6.12, 1.372, 5.512], [6.996, 5.216, 7.475], [7.029, 0.372, 6.448], [2.364, 5.057, 10.602], [2.605, 8.134, 6.459], [6.599, 0.377, 8.073], [6.583, 7.89, 6.002], [3.326, 4.208, 20.268], [-0.233, 2.214, 19.636], [6.032, 6.002, 24.462], [1.113, 0.754, 22.656], [9.046, 0.832, 20.374], [2.224, 9.5, 22.938], [9.003, 2.752, 17.123], [8.89, 4.252, 22.457], [6.126, 2.007, 17.154], [1.248, 6.053, 18.712], [1.266, 6.209, 16.564], [6.456, 2.356, 19.097], [3.59, 2.504, 24.426], [3.539, 0.861, 20.244], [10.138, 0.75, 24.043], [3.643, 0.754, 22.462], [8.838, 2.503, 24.417], [2.227, 2.503, 22.946], [7.474, 6.001, 22.934], [8.837, 6.006, 24.413], [6.034, 9.496, 24.462], [4.82, 5.796, 20.191], [0.781, 2.502, 24.47], [4.889, 0.748, 24.047], [3.64, 4.25, 22.462], [4.63, 2.836, 19.716], [5.158, 8.349, 19.34], [6.359, 4.249, 22.655], [1.035, 9.664, 18.362], [4.887, 7.748, 24.04], [7.577, 4.423, 14.062], [4.888, 4.249, 24.048], [7.476, 2.5, 22.939], [7.615, 6.287, 20.72], [2.367, 6.05, 20.697], [1.11, 4.251, 22.656], [7.913, 0.727, 18.716], [5.404, 0.493, 19.553], [8.888, 7.75, 22.45], [6.36, 0.75, 22.652], [1.473, 4.104, 19.258], [5.34, 6.657, 17.414], [6.993, 3.304, 16.098], [10.135, 4.251, 24.045], [8.318, 8.095, 16.557], [2.224, 6.003, 22.94], [0.78, 6.004, 24.464], [8.892, 0.755, 22.455], [-0.217, 8.208, 17.305], [3.638, 7.749, 22.456], [6.033, 2.498, 24.466], [6.708, 9.612, 18.947], [7.608, 2.284, 20.778], [3.317, 5.078, 18.004], [8.972, 7.775, 20.402], [7.73, 9.512, 20.768], [1.212, 3.023, 16.843], [6.552, 9.132, 16.985], [2.446, 2.433, 20.882], [10.135, 7.751, 24.037], [2.751, 9.495, 20.841], [1.107, 7.752, 22.645], [3.59, 9.499, 24.412], [7.474, 9.5, 22.932], [6.413, 6.053, 19.056], [2.649, 10.796, 18.57], [6.358, 7.75, 22.645], [0.782, 9.498, 24.462], [3.599, 7.672, 20.367], [8.839, 9.502, 24.407], [3.588, 6.004, 24.417], [1.852, 9.173, 16.347], [1.34, 3.368, 14.667], [4.034, 5.513, 16.381], [5.513, 4.657, 15.835], [6.873, 4.258, 18.335], [10.156, 4.822, 14.635], [7.469, 7.312, 13.615], [8.826, 9.901, 15.699], [8.052, 6.192, 15.957], [0.195, 1.369, 14.788], [0.993, 7.717, 15.686], [9.821, 7.632, 14.929], [3.214, 8.363, 11.936], [4.26, 8.678, 17.1], [2.431, 7.86, 18.642], [3.564, 7.164, 15.715], [4.447, 1.025, 14.291], [0.055, 3.287, 18.168], [7.904, 7.742, 18.6], [0.065, 6.875, 19.95], [4.689, 0.002, 12.756], [-0.293, 9.641, 19.901], [5.647, 2.264, 14.523], [9.418, 1.064, 15.95], [5.854, 8.394, 11.761], [9.973, 4.972, 18.108], [4.354, 10.448, 15.668], [9.402, 6.011, 12.433], [2.992, 4.597, 15.217], [8.67, 5.764, 14.214]]}, "run_times": ["melt and quench of 2 cells with the learned potential PET-MAD, 64 runs (173 atoms): 2,105 to 6,368 s each on 4 vCPUs (AMD EPYC, Intel Xeon).", "r²SCAN relaxation, 128 runs (173 atoms): 142 to 796 s each on 16 vCPUs (AMD EPYC, Intel Xeon).", "HSE06 single point, 4 runs (173 atoms): 520 to 941 s each on 16 vCPUs (AMD EPYC, Intel Xeon)."]}